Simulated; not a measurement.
{"step": "Co(CO)3(NO)* → Co(CO)3* + NO*", "covered_by": "Co*, 24 in the cell, or 20.5 a nm²", "face": "CoSi(100)", "about": "Part of a network of reactions for the thermal atomic layer deposition of CoSi on itself. The slab was cut from the crystal at rev-vdW-DF2's lattice (a = 4.419 Å), and is 7.5 Å thick, with its lowest 50% of atoms held and Co and Si outermost. In rev-vdW-DF2 it had the lowest surface energy, by only 1 to 3%, of 29 endings of 6 low-index faces that aren't polar, each in its smallest cell, at chemical potentials midway between those of the film's equilibria with its two neighbouring solids. In rev-vdW-DF2's tests of this slab with Cl, CO and an adatom, a finer k-mesh than the energies' moved an energy of adsorption by up to 0.008 eV (0.5%), a wider cell (where the site was the same) by 0.005 eV (0.3%), and more held layers by 0.01 eV (0.7%), where the percentages are of those energies' mean size. The clean slab has no moment in rev-vdW-DF2, but r²SCAN+rVV10 has a magnetic state that is 20 meV an atom lower, which isn't used.", "method": "Plane-wave PAW DFT in our DFT code. rev-vdW-DF2 made the structures and vibrations, from starts that learned potentials proposed, and r²SCAN+rVV10, optB88-vdW and RPBE are single points on those structures. optB88-vdW is close kin to rev-vdW-DF2, so their agreement shows little. RPBE has no dispersion, so it binds large fragments too weakly, to the slab and to each other. A star marks what is adsorbed. Energies are electronic, with no zero-point energy unless they say so. PET-MAD ran with D3 dispersion. The slab is Co48Si48, with its lowest 48 atoms held, in a cell of 1.17 nm² by 27.5 Å, with a dipole correction. Its k-mesh is 2×2 shifted for structures and 3×3 for energies, which are extrapolated from a Gaussian smearing of 0.2 eV. Each energy had a search for lower electronic states. rev-vdW-DF2's also tested for a magnet, and the other methods have spin only where it found one. In a bond or a structure the slab's atoms are marked (s) and the layer's (l), and z is from the slab's highest atom under the layer alone. Atoms count as bonded within 1.22 times the sum of their covalent radii plus 0.1 Å, and hollows of different stacking aren't told apart. Wavenumbers are with the slab held still, so by the reduced mass the stretch of a bond to one of its atoms is too low, by up to about half where that atom is much the lighter. The layer is held still too, so the stretch of a heavy atom's bond to one of its light atoms can be several times too low. The layer serves as the surface. Its atoms stay near their places in the lowest arrangement found in which all touch the slab, and none of the slab's moves by over about 1.8 Å. Each energy is taken against that layer alone. Whatever the equation names is added to the whole layer. Whether such a layer would form, or last at a process's temperature, isn't tested here. Each reactant and product is at its lowest found, in a cell of its own with the whole layer.", "the_layer_alone_in_rev-vdW-DF2": {"copies_by_their_bonds": {"Co to 1 Co and 1 Si": 12, "Co to 2 Co and 3 Si": 6, "Co to 3 Co and 2 Si": 6}, "contacts_of_bonding_length_between_copies": {"Co–Co": 72}}, "search": "The learned potential PET-MAD began 18 scans and 40 guesses with the bonds half made, and refined the lowest. DFT tried 3 of its lowest paths, and a lower one may exist. Moves between sites are taken to be faster than the step.", "known_errors": ["Against 15 barriers of small molecules on Ru, Rh, Ir and NiAl, derived from measurements (three are those of functionals that match molecular beams, one of them RPBE), the mean absolute error was 0.41 eV (46% of the mean size) in rev-vdW-DF2, 0.50 (55%) in r²SCAN+rVV10, 0.35 (39%) in optB88-vdW and 0.16 (18%) in RPBE. On average rev-vdW-DF2 put the 7 from the gas 0.56 eV (77%) too low, the 5 splittings on the surface 0.29 eV (31%) too low and the 3 recombinations 0.28 eV (22%) too high. In rev-vdW-DF2, 29 differences between them of over 0.2 eV (0.87 on average) were 58% off, and 86% had the right sign. So rev-vdW-DF2 missed our pass mark (0.2 eV and 25%, with differences under 50% off and 85% right in sign). RPBE met it. Trends between faces are barely tested. No measured case had a halogen, a precursor or a large ligand, or was on Mo or a silicide.", "In all 26 whole reactions that were checked against tabulated enthalpies (of metal halides, carbonyls and RuO₄), all four methods put the way from the gaseous precursor to the film too far uphill, by a mean 1.6 to 1.9 eV a molecule (47% to 57% of the mean size). Their spread doesn't show this error, and how it's shared among the steps is unknown.", "That check is of clean faces. Among spectators only two values were checked, water's binding among O on Ru and CO's barrier to burning among O on Rh (with 0.44 of a layer, against the measured 0.5), and the mean absolute error was 0.18 eV (20% of the mean size) in rev-vdW-DF2, 0.33 (37%) in r²SCAN+rVV10, 0.18 (21%) in optB88-vdW and 0.27 (30%) in RPBE. These are too few for a pass.", "A lower arrangement may exist. A fragment that is no step's reactant has seldom had such a start.", "Of 161 random states and tops on covered faces, a search twice as long from another seed found one lower by over 0.1 eV for 29 (18%), by 1.12 eV at most, and only a higher one for 25. It found one for 1 of the 2 that had none.", "In 14 random cases with no spin in the narrower cells, VASP's r²SCAN+rVV10 gave the saddles' heights over their two ends within 0.008 eV of this program's on average (1.0% of their mean size), and 0.04 eV at worst."], "outcome": "The top is a saddle that was converged on DFT's forces, with a negative curvature along its mode. DFT relaxations from its two sides gave the structures before and after it. Those could stop at 0.05 eV/Å, so either may be a shelf and no true minimum.", "top_above_the_reactants_eV": {"covered": {"rev-vdW-DF2": 0.21, "r²SCAN+rVV10": 0.2, "optB88-vdW": 0.21, "RPBE": 0.11, "range": "0.10 eV, 55% of their mean size (0.01 eV without RPBE)"}}, "top_above_the_free_molecule_eV": {"covered": {"rev-vdW-DF2": -3.54, "optB88-vdW": -3.41, "RPBE": -1.22, "signs": "agree"}}, "rates": {"about": "By transition-state theory, at kT/h over the highest in free energy of the top and the two sides, with no tunnelling, diffusion or count of equivalent paths. Where two fragments meet, a constant is per site, and is to be multiplied by both coverages. The adsorbate's atoms vibrate harmonically on a rigid slab, with imaginary modes and those under 50 cm⁻¹ raised to that, which understates the entropy of what is loosely bound. They leave out the layer's own vibrations and the entropy of its arrangements. The products apart have no energy here, so no rise to them is counted.", "°C": [200, 300, 400], "forward": {"rev-vdW-DF2_zero_point_change_to_the_top_eV": -0.03, "rev-vdW-DF2_prefactor_over_the_top_at_300_°C_per_s": "2.9e+13", "log10_rate_constant_per_s": {"rev-vdW-DF2": [11.5, 11.9, 12.2], "r²SCAN+rVV10": [11.6, 12.0, 12.3], "optB88-vdW": [11.5, 11.9, 12.2], "RPBE": [12.6, 12.8, 12.9], "range": [1.1, 0.9, 0.7], "range_without_RPBE": [0.1, 0.1, 0.1]}}, "from_the_gas": {"about": "Of an ideal gas that is trapped at every collision, and then either leaves or takes this step, on 15 sites a nm².", "collisions_per_site_and_s_at_10_Pa": [6100.0, 5600.0, 5100.0], "log10_chance_per_collision": {"rev-vdW-DF2": [0.0, 0.0, 0.0], "r²SCAN+rVV10": [0.0, 0.0, 0.0], "optB88-vdW": [0.0, 0.0, 0.0], "RPBE": [0.0, 0.0, 0.0], "range": [0.0, 0.0, 0.0], "range_without_RPBE": [0.0, 0.0, 0.0]}}}, "in_rev-vdW-DF2": {"apart": {"Co(CO)3(NO)*": "Co to 4 Co; C to 2 Co (×2); O to 1 Co; N to 3 Co; O to 2 Co"}, "along_the_path": {"before": {"eV_against_the_top_on_the_structures_mesh": -0.14, "parting_Co1–N8_Å": 1.87, "bonded": "Co to 5 Co; C to 1 Co; C to 3 Co; O to 1 Co (×2); N to 2 Co"}, "top": {"eV_against_the_top_on_the_structures_mesh": 0.0, "parting_Co1–N8_Å": 2.13, "bonded": "Co to 5 Co; C to 1 Co; C to 3 Co; O to 1 Co (×2); N to 3 Co"}, "after": {"eV_against_the_top_on_the_structures_mesh": -0.16, "parting_Co1–N8_Å": 2.79, "bonded": "Co to 4 Co; C to 1 Co; C to 2 Co; O to 1 Co (×2); N to 4 Co"}}, "at_the_top": {"bonds_to_the_slab_Å": {"Co1–Co(l)": [2.42, 2.49, 2.53, 2.62, 2.71], "C2–Co(l)": [1.87], "C6–Co(l)": [1.96, 2.05, 2.24], "O7–Co(l)": [1.99], "N8–Co(l)": [1.85, 1.86, 2.04], "O9–Co(l)": [1.92]}, "own_bonds_Å": {"Co1–C2": 1.95, "C2–O3": 1.18, "Co1–C4": 1.77, "C4–O5": 1.15, "Co1–C6": 1.85, "C6–O7": 1.24, "Co1–N8": 2.13, "N8–O9": 1.33}, "bader_charge_e": -1.58, "bader_charges_e": {"Co1": 0.5, "C2": 0.74, "O3": -1.07, "C4": 0.98, "O5": -1.09, "C6": 0.4, "O7": -1.05, "N8": -0.46, "O9": -0.53}, "work_function_eV": {"the_layer_alone": 5.01, "with_it": 5.64}, "moment_of_the_cell_μB": {"the_layer_alone": 41.32, "with_it": 37.31}, "wavenumbers_cm-1": "233i 30 57 63 91 124 154 158 170 219 274 278 327 341 363 371 387 407 451 474 490 504 540 980 1456 1824 2032"}}, "notes": ["The clean face's top is no saddle."], "doubts": ["Some of these results are doubtful; see the notes after them."], "notes_on_the_results": {"doubts": ["Co(CO)3(NO)* has a moment, but r²SCAN+rVV10 would make the whole slab a magnet. So that method ran without spin, and its energy includes rev-vdW-DF2's change with spin, of -3.94 eV.", "In rev-vdW-DF2 1 of 5 starts of Co(CO)3(NO)* didn't stay as they were. The lowest of those became Co(CO)2(NO)* + CO*, 0.12 eV below the given state, which may be short-lived.", "On PET-MAD 49 of 112 starts of Co(CO)3(NO)* broke up, so it may split as it lands. Its state is only the lowest that stayed whole.", "The top has a moment, but r²SCAN+rVV10 would make the whole slab a magnet. So that method ran without spin, and its energy includes rev-vdW-DF2's change with spin, of -3.88 eV.", "The layer alone has a moment, but r²SCAN+rVV10 would make the whole slab a magnet. So that method ran without spin, and its energy includes rev-vdW-DF2's change with spin, of -4.89 eV."]}, "run_times": ["a search for a fragment's layers with the learned potential PET-MAD (124 atoms): 4,373 s on 16 vCPUs (AMD EPYC).", "anneals by molecular dynamics, and relaxations with a learned potential, and not DFT (120 atoms): 119 s on one shared H100.", "relaxations with a learned potential, and not DFT (120 atoms): 2 s on one shared H100.", "rev-vdW-DF2 relaxation of a slab in our DFT code, 5 runs (120 atoms): 285 to 389 s each on 16 vCPUs (AMD EPYC, Intel Xeon).", "rev-vdW-DF2 single point on a slab in our DFT code, with a search for lower electronic states, 3 runs (120 to 129 atoms): 258 to 568 s each on 32 vCPUs (AMD EPYC, Intel Xeon).", "a search for a fragment's poses with the learned potential PET-MAD (129 atoms): 4,239 s on 16 vCPUs (Intel Xeon).", "a search for a step's saddles with the learned potential PET-MAD (129 atoms): 3,002 s on 16 vCPUs (AMD EPYC).", "rev-vdW-DF2 search for a saddle and its ends in our DFT code, with the learned potential PET-MAD choosing the steps (129 atoms): 5,772 s on 16 vCPUs (Intel Xeon).", "r²SCAN+rVV10 single point on a slab in our DFT code, with a search for lower electronic states, 2 runs (120 to 129 atoms): 253 to 289 s each on 16 vCPUs (AMD EPYC).", "rev-vdW-DF2 single point on a slab in our DFT code, with a search for lower electronic states, 3 runs (120 to 129 atoms): 88 to 682 s each on 16 vCPUs (AMD EPYC, Intel Xeon).", "optB88-vdW single point on a slab in our DFT code, with a search for lower electronic states, 2 runs (120 to 129 atoms): 281 to 633 s each on 32 vCPUs (AMD EPYC).", "RPBE single point on a slab in our DFT code, with a search for lower electronic states, 2 runs (120 to 129 atoms): 314 to 1,202 s each on 32 vCPUs (AMD EPYC, Intel Xeon).", "rev-vdW-DF2 force constants of an adsorbate by finite differences in our DFT code, 2 runs (129 atoms): 3,739 to 6,588 s each on 16 vCPUs (Intel Xeon)."]}